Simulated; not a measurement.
{"formula": "Li3PuS3", "space_group": "R-3", "property": "band gap", "method": {"name": "HSE06, without phonons or spin–orbit coupling", "program": "dft", "known_error": "We have no test on such magnets, and in our tests on four magnetic dioxides of actinides HSE06 missed the measured gap by 0.3 eV on average."}, "notes": ["The least direct gap is taken within one spin.", "Spin–orbit coupling, which is left out, splits a partly filled f shell, and may change this gap markedly.", "Coordinates of k are in the reciprocal axes of the conventional cell.", "The remaining notes are on the crystal's structure and ground state.", "A partly filled 5f shell has several states in r²SCAN, and a calculation can end in one that is up to 0.1 eV per atom above the lowest, with another gap and another ranking of the magnetic orders.", "r²SCAN puts the filled 5f levels of plutonium too high and the empty ones too low, so the real gap may be much wider than r²SCAN's.", "r²SCAN can choose the wrong magnetic order, or give one to a crystal that really has none."], "caution": "The crystal's structure or ground state is in some doubt; see the notes after the results.", "values": {"band_gap_eV": 2.37, "gap_type": "indirect", "valence_top_at": "Γ", "conduction_bottom_at": "zone-boundary point k = (0, 0.5, 1)", "least_direct_gap_eV": 2.45, "least_direct_gap_at": "Γ", "band_gap_with_spin_orbit_eV": null}, "structure": {"cell": {"a": 7.057, "c": 19.656}, "sites": [["Li", "18f", 0.0101, 0.3061, 0.1224], ["Pu", "6c", 0, 0, 0.3335], ["S", "18f", 0.0041, 0.3639, 0.9148]], "relaxed_in": "r²SCAN", "starting_structure": "a calculated one from the Alexandria database"}, "ground_state": {"method": "r²SCAN", "program": "dft", "energy_above_hull_meV_per_atom": 25, "band_gap_eV": 0.77, "band_gap_with_spin_orbit_eV": 0.66, "magnetic_order": "ferromagnetic", "kind_of_order_is_decided_in_this_method": false}, "notes_on_the_results": {"notes": ["Both edges belong to the majority spin.", "HSE06 with spin–orbit coupling isn't set up here for magnets. The change that the coupling makes in r²SCAN would leave a gap of 2.26 eV, but what it does to this partly filled shell there needn't hold in HSE06.", "The remaining notes are on the crystal's structure and ground state.", "The ground state's moments on plutonium are the spins alone, without the orbital moments that spin–orbit coupling brings. The real moments on plutonium, and their order, may be quite different, or they may vanish.", "A distortion to a lower symmetry strains the crystal by up to 0.4%, which is averaged out in the structure that is given.", "A run with spin–orbit coupling can settle in several states, so it was started both afresh and from the saved density of a run without the coupling. The start from the density gives the values with the coupling, since it ended 90 meV per Pu atom below the fresh start, which had no gap, or one under 0.05 eV. These starts can't rule out a still lower state. Each run that read the density was on the DFT code, and its time includes a repeat of the run that saved it."]}, "run_times": {"this_property": ["HSE06 single point with band energies, 2 runs (14 atoms, 3×3×3 k-mesh, bands at 8 k-points, spin-polarised): 5.5 to 15 min each on 16 vCPUs (Intel Xeon).", "PBEsol+U single point, 2 runs (14 atoms, 12 k-points, spin-polarised): 13 to 42 s each on 4 vCPUs (Intel Xeon).", "PBEsol+U single point (14 atoms, 12 k-points, spin-polarised): 29 s on 16 vCPUs (Intel Xeon).", "PBEsol+U search for the lowest filling of the orbitals (14 atoms, 12 k-points, spin-polarised, light settings): 2.7 min on 4 vCPUs (Intel Xeon).", "Together these used 5.9 vCPU-hours."]}}